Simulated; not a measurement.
{"step": "O–H → H on another O, sought towards the channel's middle, in a cell of charge +1", "site": "one of the stack's own O atoms", "place": "1.9 Å into the amorphous Al₂O₃ from interface 1, amorphous InGa₃Zn₂O₈ under amorphous Al₂O₃", "stack": "amorphous Al₂O₃ on amorphous InGa₃Zn₂O₈", "series": ["a proton's hop in amorphous Al₂O₃, towards the channel's middle, in a stack of amorphous Al₂O₃ on amorphous InGa₃Zn₂O₈, by its depth at interface 1, amorphous InGa₃Zn₂O₈ under amorphous Al₂O₃"], "model": "The clean cell has 270 atoms and is 11.0 × 11.0 Å in the plane. It repeats 14 Å of amorphous InGa₃Zn₂O₈ and 11 Å of amorphous Al₂O₃, with no vacuum. The periodic stack has 14 Å of amorphous InGa₃Zn₂O₈ and 11 Å of amorphous Al₂O₃, with two abrupt interfaces and no hydrogen. Both glasses were melted and quenched together, with walls to keep their cations from mixing, on the learned potential NEP89, and then annealed on the learned potential PET-MAD, while a restraint kept the layers from polarising along the normal. This one was chosen from 8 that r²SCAN relaxed, by their energies, gaps, built-in fields and odd coordinations. It was quenched as InGaZnO₄, and Ga then replaced half of the In, evenly in depth and on the sites with fewer neighbours. r²SCAN aged it by keeping whichever of 1022 local disturbances lowered it, and relaxed its atoms and its period at a fixed area. The glass rearranged on that replacement, with atoms moving by up to 2.2 Å, so a site may have other neighbours than in the InGaZnO₄ stack. It is one model of many possible local structures.", "method": "Plane-wave PAW DFT in our DFT code, with waves that fade out about a cutoff of 510 eV and end at 561, the one k-point (¼, ¼, ¼) and 0.01 eV of Gaussian smearing. A model of springs sketched routes for this step, with its possible partners and the sides from which they meet. PET-MAD and another learned potential followed those, and proposed 3 routes. The meta-GGA r²SCAN took a single point at each one's top, and relaxed the ends of each, with all atoms free in a fixed lattice. It ran a climbing-image nudged elastic band of five inner images on 1 of them. The screened hybrid HSE06 then relaxed that route's ends and band again. The values in the double range-separated hybrid HISS are single points on HSE06's structures. A charge's periodic images are removed by this study's own solution of Komsa and Pasquarello's model for layered dielectrics. A band edge is the bulk's in the same functional, lined up by the potential in its layer. Every functional's start, top and end were solved with a search for lower electronic states. This is one step at one site of one model, and another mechanism can be lower. The energies have no vibrations, tunnelling or temperature.", "known_errors": "Against 10 measured activation energies of H₂'s reaction with dangling bonds and of the H's loss, with zero-point terms, HSE06 was 0.35 eV off on average (16% of their size). That missed our marks, but beat predicting no change between like cases. The others' mean misses were: HISS 0.36 eV (17%), r²SCAN 0.39 eV (18%). At the Si and Ge of a channel, its barriers counted from H₂ in the gas were on average 0.33 eV too low (21%), and its energies to free an H atom 0.48 eV too high (18%). Some of the measured barriers count from H₂ dissolved in the oxide, which could move that first error by 0.1 eV (6%) either way. Those are all in Si, SiGe, SiC or SiO₂, and no other material's, passivant's or step's energy was checked. In 162 cases drawn at random, a wider search from another seed found a top over 0.1 eV lower in r²SCAN for 11, by up to 1.05 eV (65% of its barrier). In 124 cases, VASP's r²SCAN barrier on the same structures differed by 0.01 eV on average (0.9%).", "notes": ["In HSE06 and r²SCAN an atom over 5 Å away moves by over 0.4 Å between the ends, so the energies may include a change in the stack itself.", "The two paths differ in whether Al150–O236 changes, so some of the functionals' spread may come from that."], "conventions": "The reaction energy is the end's less the start's. Each is this route's own local minimum, with the reactants or the products side by side, and their lowest form can lie well under it. Atoms keep their numbers in the clean stack, but for added ones and the site's own H, which follow those, and z runs across the layers. Each near atom is given in one periodic image, so a bond may cross the cell's edge. An IAO charge is an atom's charge in our DFT code's intrinsic atomic orbitals. This thin cell's gap is wider than the bulk's, so it can hold a carrier on atoms that it would leave in a thick layer.", "bonds_in_HSE06": {"broken": ["Ga25–O106", "O134–Al179", "Al150–O236", "O229–H271"], "formed": ["Zn59–O90", "O82–Al171", "O134–H271", "O138–Al179", "Al172–O229"]}, "barrier_eV": {"HSE06": 1.02, "HISS": 1.08, "r²SCAN": 0.99}, "reverse_barrier_eV": {"HSE06": 0.65, "HISS": 0.67, "r²SCAN": 0.7}, "reaction_energy_eV": {"HSE06": 0.37, "HISS": 0.41, "r²SCAN": 0.3}, "agreement_of_the_functionals": {"spread_of_the_barrier": "0.09 eV, or 9% of HSE06's barrier", "all_give_the_reaction_energy_one_sign": true}, "paths": {"HSE06": {"distance_along_it_angstrom": [0.0, 0.99, 2.12, 2.89, 3.66, 4.49, 5.28], "uncorrected_energy_eV": [0.0, 0.32, 1.0, 0.79, 0.56, 0.43, 0.37], "lengths_angstrom": {"Ga25–O106": [1.95, 1.96, 2.03, 2.22, 2.68, 3.01, 3.13], "Zn59–O90": [2.69, 2.69, 2.64, 2.62, 2.59, 2.47, 2.3], "O82–Al171": [2.7, 2.24, 2.17, 2.18, 2.17, 2.17, 2.2], "O134–Al179": [1.88, 1.89, 1.98, 2.1, 2.47, 2.83, 3.14], "O134–H271": [2.57, 2.15, 1.13, 0.97, 0.98, 0.99, 1.0], "O138–Al179": [3.61, 3.63, 3.58, 3.45, 3.19, 2.75, 2.03], "Al150–O236": [2.28, 2.42, 2.47, 2.46, 2.51, 2.57, 2.6], "Al172–O229": [2.85, 2.54, 2.32, 2.11, 2.04, 2.02, 2.02], "O229–H271": [0.99, 0.97, 1.29, 2.05, 2.54, 2.82, 2.97]}}, "r²SCAN": {"distance_along_it_angstrom": [0.0, 1.05, 2.09, 2.88, 3.59, 4.38, 5.23], "uncorrected_energy_eV": [0.0, 0.4, 0.99, 0.77, 0.54, 0.4, 0.31], "lengths_angstrom": {"Ga25–O106": [1.95, 1.96, 2.04, 2.26, 2.68, 3.01, 3.15], "Zn59–O90": [2.6, 2.62, 2.58, 2.56, 2.54, 2.45, 2.28], "O82–Al171": [2.71, 2.25, 2.18, 2.18, 2.17, 2.18, 2.21], "O134–Al179": [1.89, 1.9, 1.98, 2.12, 2.48, 2.84, 3.15], "O134–H271": [2.58, 2.08, 1.14, 0.97, 0.98, 0.99, 1.0], "O138–Al179": [3.56, 3.59, 3.54, 3.4, 3.16, 2.73, 2.02], "Al172–O229": [2.86, 2.52, 2.31, 2.1, 2.04, 2.02, 2.02], "O229–H271": [1.0, 0.97, 1.31, 2.08, 2.53, 2.82, 2.98]}}}, "hydrogen's_vibrations_in_r²SCAN": {"moving_atoms_with_all_others_held": ["H271"], "harmonic_modes_per_cm": {"start": [914, 1335, 2912], "top": ["265i", 1403, 1815], "end": [982, 1189, 2838]}, "zero_point_energy_to_add_eV": {"barrier": {"H": -0.121, "D": -0.085}, "reverse_barrier": {"H": -0.111, "D": -0.079}, "reaction_energy": {"H": -0.009, "D": -0.007}}}, "rates": {"about": "Estimates as (kT/h) exp(−barrier/kT), with any zero-point term above, and with no entropy or tunnelling. They are for atoms that already lie as at that end, so the supply of a reactant isn't in them. A barrier under 0.15 eV has none, nor has a path with no top between its ends, or an end that is held or that lies over a dip. The isotope ratio is from the harmonic partition functions of the modes above. An error of 0.1 eV is a factor of 18 at 125 °C, and of 6 at 400 °C.", "forward at 125 °C": {"log10_per_second": {"HSE06": 1.5, "HISS": 0.8, "r²SCAN": 1.9}, "spread_in_decades": 1.1, "rate_over_that_with_D_for_every_moving_H": 3.0}, "forward at 400 °C": {"log10_per_second": {"HSE06": 6.4, "HISS": 6.0, "r²SCAN": 6.6}, "spread_in_decades": 0.6, "rate_over_that_with_D_for_every_moving_H": 2.0}, "reverse at 125 °C": {"log10_per_second": {"HSE06": 6.1, "HISS": 5.8, "r²SCAN": 5.5}, "spread_in_decades": 0.6, "rate_over_that_with_D_for_every_moving_H": 2.7}, "reverse at 400 °C": {"log10_per_second": {"HSE06": 9.1, "HISS": 9.0, "r²SCAN": 8.7}, "spread_in_decades": 0.4, "rate_over_that_with_D_for_every_moving_H": 2.0}}, "electrons_in_HSE06": {"gap of amorphous InGa₃Zn₂O₈, eV": 2.86, "start": {"iao_charges": {"H271": 0.36, "O134": -0.9, "O229": -0.74}}, "top": {"iao_charges": {"H271": 0.35, "O134": -0.8, "O229": -0.81}}, "end": {"iao_charges": {"H271": 0.38, "O134": -0.79, "O229": -0.81}}}, "ends_in_HSE06": {"start": [{"atom": "H271", "bonds_angstrom": {"O229": 0.991}}, {"atom": "O134", "bonds_angstrom": {"Al149": 1.796, "Al171": 1.836, "Al179": 1.883}, "bond_angles_degrees": [110.3, 118.3, 130.3]}, {"atom": "O229", "bonds_angstrom": {"H271": 0.991, "Al171": 1.913, "Ga25": 1.982}, "bond_angles_degrees": [92.9, 105.5, 120.9]}], "end": [{"atom": "H271", "bonds_angstrom": {"O134": 0.996}}, {"atom": "O134", "bonds_angstrom": {"H271": 0.996, "Al149": 1.778, "Al171": 1.85}, "bond_angles_degrees": [109.5, 114.0, 124.6]}, {"atom": "O229", "bonds_angstrom": {"Al171": 1.91, "Ga25": 1.915, "Al172": 2.016}, "bond_angles_degrees": [96.9, 116.4, 128.6]}]}, "near_atoms_in_HSE06_angstrom": {"start": {"H271": [1.06, -0.9, 0.39], "O134": [-0.37, 1.17, -0.15], "O229": [0.29, -1.09, 0.99], "Al171": [-0.3, 0.63, 1.6], "Al149": [1.29, 1.22, -0.85], "Ga25": [-0.71, -2.08, -0.4], "O106": [-1.89, -0.78, -1.24], "O82": [2.16, 1.52, 0.92], "O204": [2.15, -0.33, -0.52], "Al179": [-2.05, 1.27, -0.99], "O117": [0.32, -1.89, -2.07], "O205": [-1.91, -0.01, 2.19], "Al172": [3.0, -0.17, 1.04], "O130": [1.17, 0.61, -2.62], "Ga8": [2.09, -1.34, -2.04], "O210": [-0.94, 2.3, 2.13], "O122": [-1.93, -2.53, 1.08], "In31": [-0.71, -0.25, -3.15], "O228": [0.46, 0.59, 3.28], "O62": [-2.39, 2.78, -0.03], "Al182": [-1.12, 3.64, 0.94], "O221": [2.76, -0.21, 2.91], "O61": [3.48, -1.85, 1.25], "Al188": [1.09, -1.03, 3.71], "Zn59": [-2.11, 3.44, -3.11], "O90": [0.22, 3.37, -4.46], "O138": [-3.88, 4.03, -2.43], "Al150": [-3.46, -3.84, 4.69], "O236": [-3.55, -5.11, 6.58]}, "top, those over 0.1 Å from the start": {"H271": [0.0, 0.0, 0.0], "O134": [-0.32, 1.05, -0.29], "O229": [0.49, -0.86, 0.83], "Al171": [-0.02, 0.78, 1.69], "Al149": [1.34, 1.24, -1.04], "Ga25": [-0.59, -2.03, -0.36], "O82": [1.93, 1.44, 1.01], "O204": [2.52, -0.06, -0.81], "Al179": [-2.15, 1.21, -1.04], "O117": [0.36, -1.78, -2.04], "O205": [-1.72, 0.05, 2.15], "Al172": [2.73, -0.27, 0.97], "O130": [1.08, 0.71, -2.76], "O210": [-0.83, 2.35, 2.09], "O228": [0.52, 0.63, 3.42], "O236": [-3.54, -5.19, 6.65]}, "end, those over 0.1 Å from the start": {"H271": [-1.02, 0.55, -0.56], "O134": [-0.24, 1.02, -0.16], "O229": [0.8, -1.0, 1.19], "Al171": [0.01, 0.67, 1.64], "Al149": [1.34, 1.19, -0.96], "Ga25": [-0.18, -2.11, -0.03], "O106": [-2.14, -0.1, -1.41], "O82": [1.97, 1.44, 1.01], "O204": [2.61, -0.04, -0.81], "Al179": [-2.89, 1.83, -1.65], "O117": [0.28, -1.68, -1.78], "O205": [-1.68, -0.02, 2.16], "Al172": [2.7, -0.34, 1.02], "O130": [1.03, 0.67, -2.71], "O210": [-0.85, 2.28, 2.06], "O122": [-1.78, -2.43, 0.99], "In31": [-0.86, -0.14, -3.11], "O228": [0.55, 0.61, 3.4], "O62": [-2.45, 2.69, -0.1], "Al182": [-1.15, 3.57, 0.87], "Zn59": [-1.89, 3.7, -3.32], "O90": [0.1, 3.44, -4.44], "O138": [-3.71, 3.59, -2.21], "Al150": [-3.42, -3.83, 4.57], "O236": [-3.53, -5.26, 6.74]}}, "other_routes_in_r²SCAN": ["Its end relaxed to the start's bonds, or most of the way."], "run_times": ["r²SCAN relaxation in our DFT code (270 atoms): 85 s on 16 vCPUs (AMD EPYC).", "r²SCAN single point with a search for lower states in our DFT code, 4 runs (270 to 271 atoms): 137 to 211 s each on 16 vCPUs (AMD EPYC).", "sketches of the reaction's routes from a model of springs: 3 s on 2 vCPUs (AMD EPYC).", "searches for saddles and their ends with a learned potential, and not DFT (271 atoms): 14 s on one shared H100.", "r²SCAN single point in our DFT code, 3 runs (271 atoms): 53 to 64 s each on 16 vCPUs (AMD EPYC).", "r²SCAN relaxation of a reaction's end in our DFT code, 6 runs (271 atoms): 117 to 200 s each on 16 vCPUs (AMD EPYC, Intel Xeon).", "search of the reaction's routes with the learned potential PET-MAD (271 atoms): 1,198 s on 16 vCPUs (AMD EPYC).", "r²SCAN elastic band in our DFT code (271 atoms): 989 s on 16 vCPUs (AMD EPYC).", "HSE06 relaxation in our DFT code (270 atoms): 25 s on one H200.", "HSE06 single point with a search for lower states in our DFT code (270 atoms): 588 s on 32 vCPUs (AMD EPYC).", "HSE06 relaxation of a reaction's end in our DFT code, 2 runs (271 atoms): 17 to 33 s each on one H200.", "HSE06 elastic band in our DFT code (271 atoms): 105 s on one H100.", "HSE06 single point with a search for lower states in our DFT code (271 atoms): 37 s on one H200.", "HSE06 single point with a search for lower states in our DFT code, 2 runs (271 atoms): 37 to 38 s each on one H100.", "HISS single point with a search for lower states in our DFT code (271 atoms): 55 s on one H100.", "HISS single point with a search for lower states in our DFT code (270 atoms): 559 s on 32 vCPUs (AMD EPYC).", "HISS single point with a search for lower states in our DFT code, 2 runs (271 atoms): 67 to 99 s each on one H200.", "r²SCAN displacements of hydrogen in our DFT code, 3 runs (271 atoms): 154 to 211 s each on 16 vCPUs (AMD EPYC)."]}